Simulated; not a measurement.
{"formula": "Pu2MgGe2", "space_group": "P4/mbm", "property": "electric field gradients and quadrupole couplings", "method": {"name": "r²SCAN", "program": "dft", "known_error": "In our tests on 74 crystals, none a known magnet or with a U, 83 quadrupole couplings lay typically 10% from the measured ones, but small ones can be far off, and in four salts with nearly degenerate d orbitals Fe's Mössbauer splittings were mostly 1.6 to 3 times too large."}, "notes": ["Spin–orbit coupling is left out, which can move the gradients at and beside Pu. In our tests it moved some heavy elements' by next to nothing, and Bi's in Bi₂Se₃ by over half.", "The gradients are those of the magnetic state, whose order, uneven filling of the orbitals or slight distortion can give a site a gradient or an asymmetry that the structure's symmetry forbids.", "The remaining notes are on the crystal's structure and ground state.", "A partly filled 5f shell has several states in r²SCAN, and a calculation can end in one that is up to 0.1 eV per atom above the lowest, with another gap and another ranking of the magnetic orders. In our tests, r²SCAN's volumes for metals with moments on plutonium ran from 6% too small to 10% too large.", "The ground state's moments on plutonium are the spins alone, without the orbital moments that spin–orbit coupling brings. The real moments on plutonium, and their order, may be quite different, and in many such metals they vanish.", "DFT can miss strong correlation in the 5f bands of plutonium, so the real states at the Fermi level may be quite different.", "r²SCAN can give a metal moments that are too large, or that the real one lacks, and can choose the wrong order."], "caution": "Some of these results are doubtful; see the notes after them.", "structure": {"cell": {"a": 7.234, "c": 4.439}, "sites": [["Pu", "4g", 0.1722, 0.6722, 0], ["Mg", "2b", 0, 0, 0.5], ["Ge", "4h", 0.3755, 0.8755, 0.5]], "relaxed_in": "r²SCAN", "starting_structure": "a guess, made by putting other elements into another crystal's structure, and relaxing or resizing it with learned potentials"}, "values": {"sites": null}, "ground_state": {"method": "r²SCAN", "program": "dft", "energy_above_hull_meV_per_atom": 21, "magnetic_order": "antiferromagnetic"}, "notes_on_the_results": {"notes": ["The gradients are for atoms at rest. Vzz is the tensor's principal value of largest size, in 10²¹ V/m², and η its asymmetry. C_Q is the size of eQVzz/h, for ²⁵Mg, which has spin 5/2 and Q = +199 mb (Stone, IAEA, INDC(NDS)-0833, 2021). None is given as a value, since a gradient at Mg didn't settle.", "The gradient at Mg didn't settle, since its Vzz of about +0.51 changes by 0.19 on a coarser mesh of k-points.", "Vzz at other sites: Pu −23.5 to −17.5, Ge −10.6 to −9.1 (with η = 0.86, so of unsure sign). Vzz at Pu is unsure, since the f shell may be partly filled, and this calculation can't be relied on for which of its orbitals are filled.", "At another element's site that isn't called unsure, a coarser mesh of k-points may change the gradient by up to a quarter, or by 0.04 × 10²¹ V/m² where it is small.", "The remaining notes are on the crystal's structure and ground state.", "In its magnetic order, a distortion shifts atoms by up to 0.03 Å, which is averaged out in the structure that is given."]}, "run_times": {"this_property": ["r²SCAN single point with electric field gradients (20 atoms, 400 k-points, spin-polarised): 18 min on 32 vCPUs (Intel Xeon).", "r²SCAN single point with electric field gradients (20 atoms, 192 k-points, spin-polarised): 7.4 min on 16 vCPUs (Intel Xeon).", "Together these used 12 vCPU-hours."]}}